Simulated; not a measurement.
{"formula": "Cu5Au5Al2", "space_group": "C2/m", "property": "optical response and colour of a metal", "method": {"name": "r²SCAN", "program": "dft", "known_error": "In our tests on 21 metals, its reflectance near 633 nm missed the measured one by 4 percentage points in the median, but by 19 to 28 in copper, TiN and AuAl₂, and in an earlier test by 38 in VN."}, "notes": ["The spectrum is that of independent particles, without local fields or spin–orbit coupling. The free electrons' damping isn't calculated, but taken as 0.1 eV. The transitions between bands are smeared by 0.1 eV, and their lifetimes, which would smooth peaks and dips, are left out.", "A reflectance is a flat surface's at normal incidence, and the colour is that of its mirror reflection in daylight. They and ε are means over polarisations. The film is free-standing and has that mean ε, and the sunlight is AM1.5G. The sphere is far smaller than the wavelength, and a value for a range is a mean over photon energy.", "r²SCAN puts the filled d bands of Cu and Au too high, so any transitions from them begin too low, in a true metal by some tenths of an eV.", "The lowest plasmon is taken as the first energy at which ε₁ rises through zero with an ε₂ under 2, or under 5 if that zero is sharp."], "structure": {"cell": {"a": 11.573, "b": 3.812, "c": 8.797, "beta": 116.01}, "sites": [["Cu", "2a", 0, 0, 0], ["Cu", "4i", 0.0776, 0, 0.7423], ["Cu", "4i", 0.1654, 0, 0.5009], ["Au", "2d", 0, 0.5, 0.5], ["Au", "4i", 0.2375, 0, 0.2571], ["Au", "4i", 0.35, 0, 0.0202], ["Al", "4i", 0.416, 0, 0.7406]], "relaxed_in": "r²SCAN", "starting_structure": "a calculated one from the Alexandria database"}, "values": {"unscreened_plasma_energy_of_free_electrons_eV": 7.0, "least_unscreened_plasma_energy_over_polarisations_eV": 6.88, "polarisation_of_plasmon_and_onset": "none, as they are those of the mean ε", "lowest_plasmon_eV": null, "interband_onset_eV": null, "reflectance_percent": {"450 nm": 52, "550 nm": 57, "633 nm": 79, "650 nm": 82}, "permittivity_at_633_nm": {"ε1": -12, "ε2": 5.7}, "interband_ε2": {"0.5 eV": 135, "0.75 eV": 51, "1 eV": 23, "1.25 eV": 12, "1.5 eV": 7.1, "2 eV": 5.2, "3 eV": 9.3, "5 eV": 5.1}, "plasmonic_quality_−ε1/ε2_at_633_nm": 2.0, "colour_CIELAB": {"L*": 82, "a*": 11, "b*": 9, "C*": 14}, "sunlight_absorbed_by_an_opaque_piece_percent": 22, "daylight_through_a_10_nm_film_percent": 44, "width_of_hyperbolic_range_eV": 0.0, "absorption_of_a_small_sphere_in_water_um2_per_um3": {"400 to 700 nm": 25, "700 to 1350 nm": 1.5}, "mean_interband_ε2_from_800_to_2500_nm": 35}, "ground_state": {"method": "r²SCAN", "program": "dft", "energy_above_hull_meV_per_atom": 11, "magnetic_order": "none"}, "notes_on_the_results": {"notes": ["The free electrons' plasma energy is 7.00 eV (7.1 at 26° from c, 7.0 along b and 6.9 at 52° from a). The mean ε₁ first rises through zero at 9.05 eV, but with an ε₂ of 3.0 that is too damped to count as a plasmon. With such a loss a zero counts only if its width is under a fifth of its energy, and this one's width is more than that energy. The mean ε has no plasmon up to 21 eV.", "Up to 8 eV, the mean ε₂ of the transitions between bands has a local peak of 9.9 at 2.7 eV. It is already over 1 at 0.3 eV, the lowest energy that is looked at, so no onset is given.", "At 633 nm, depending on the polarisation, the reflectance runs from 78 to 80%, a contrast of 2 points.", "The absorption of a small sphere of it in water has no strong, clear peak between 0.5 and 5 eV, but rises to 84 μm² per μm³ by 5 eV. The sphere's plasmon needs ε₁ near −3.5 and a small ε₂."]}, "run_times": {"this_property": ["r²SCAN single point with independent-particle optics (12 atoms, 400 k-points, 155 bands, k·p interpolation between the k-points): 1.7 min on 16 vCPUs (Intel Xeon)."]}}